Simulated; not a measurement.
{"material": "amorphous In₀.₈Ga₀.₂O₁.₅ on InP", "family": "amorphous insulators on silicon, germanium and other cubic channels", "design": {"channel": "InP", "host": "In", "guest": "Ga", "share": 0.2, "nitrogen": 0}, "what": "band alignment of amorphous In₀.₈Ga₀.₂O₁.₅ and InP(001), as the mean of 10 stacks", "method": "A stack is periodic, with two abrupt interfaces on InP(001), and has no native oxide, interlayer, hydrogen or fixed charge. Both of the channel's faces end in In. The insulator has just enough extra anions to take the electrons of the faces' cut bonds. The insulator was melted and quenched between the faces by the learned potential PET-MAD, with every mass set to 25 u, under restraints that keep the channel whole, its back bonds free of anions, the anions apart and the film unpolarised. Then r²SCAN relaxed it for up to about eight steps at one k-point, with the channel's inner planes held, and lined up the two sides by the potentials at their atoms. The insulator's edges are medians over 6 cells of the glass alone, which PET-MAD quenched and r²SCAN relaxed. They are from PBE0 with 1/ε∞ of exact exchange, in one snapshot of PET-MAD's zero-point and 300 K vibrations. The channel's edges are HSE06's at r²SCAN's lattice, with the valence edge raised as spin–orbit coupling raises r²SCAN's. The code is our DFT code, but for the channel's lattice and spin–orbit shift and the glass's ε∞, which are VASP's. The optical permittivity is from r²SCAN in VASP.", "check_against_measurements": {"summary": "This method failed its check, against internal photoemission from one group on 12 channels and photoemission from seven groups on silicon. Between channels, a change in the insulator's conduction edge over the channel's valence edge was 0.68 eV off (root mean square), where 0.5 was allowed and predicting no change gives 0.70. A change of insulator was 0.69 eV off for electrons, against 0.64, and 0.87 for holes, against 0.92. Without silica, both were about twice as far off as predicting no change. Against internal photoemission, the conduction edges of insulators other than silica lay 0.5 eV too low on silicon, on average, and 0.5 eV too high on germanium. Barriers for holes were 0.7 eV too high on average, and Al₂O₃'s and HfO₂'s on silicon 0.9 to 2.3 eV too high. Nine of the alloy channels weren't compared, SiGe among them. The channel's gap, which the barrier for electrons subtracts, is unchecked, as are the density, the permittivity and the bonds.", "properties": {}}, "caveats": ["The potential feels no long-range field, and it sets where the ions near the interface end up, and so the interface's dipole. Melting eight pairs again in r²SCAN moved their mean barriers by up to 0.7 eV, and the standard errors leave that out.", "A stack has a gap if r²SCAN gives it over 0.3 eV at its one k-point. The others are averaged in, and the mean is unsound if they are the majority.", "By our own rule, a cell is partly crystallised if its cations' strongest Bragg peak is over half a perfect crystal's. Glassy ones have 0.15 to 0.4 of it, and some lie between.", "The hybrid's gaps of these glasses can miss those of real films by about 2 eV either way. Silica's is 9.9 eV against a measured 8.9 (Afanas'ev and Stesmans, 2000)."], "percent_of_stacks_with_a_gap": 60.0, "channel_gap_ev": 1.329, "values": {"electron_barrier_ev": -1.061, "hole_barrier_ev": 2.53, "insulator_gap_ev": 2.798, "density_g_cm3": 6.369, "optical_permittivity": 4.299}, "standard_errors_of_sampling": {"electron_barrier_ev": 0.05, "hole_barrier_ev": 0.067, "insulator_gap_ev": 0.06, "density_g_cm3": 0.033, "optical_permittivity": 0.038}, "standard_deviation_between_stacks_ev": 0.148, "with_the_glass_edges_from": {"r2scan": {"electron_barrier_ev": -1.53, "hole_barrier_ev": 1.615}, "hse06": {"electron_barrier_ev": -1.293, "hole_barrier_ev": 2.371}, "dielectric_dependent_pbe0_at_rest": {"electron_barrier_ev": -1.023, "hole_barrier_ev": 2.658}}, "partly_crystallised_but_counted_with_the_rest": {"stacks": "0 of 10", "cells_of_the_glass": "0 of 6"}, "definitions": "The barrier for holes is the channel's valence edge less the insulator's, and that for electrons is the insulator's conduction edge less the channel's. By our own rule, the glass's valence edge passes over one filled level for every 20 anions, which in oxides usually puts it 0.2 to 0.7 eV under the highest, and with nitrogen can put it further. Its conduction edge passes over up to as many empty levels that are spread over fewer than ten atoms.", "run_times": ["r²SCAN and HSE06 on the channel's crystal in our DFT code (8 atoms): 28 s on 16 vCPUs (AMD EPYC).", "melt, quench and vibrations of the glass with PET-MAD, 6 runs (115 atoms): 1,125 to 2,936 s each on 4 vCPUs (AMD EPYC, Intel Xeon).", "r²SCAN relaxation of the glass in our DFT code, 6 runs (115 atoms): 161 to 411 s each on 16 vCPUs (AMD EPYC, Intel Xeon).", "levels of the glass in our DFT code, once with HSE06 and twice with dielectric-dependent PBE0, 6 runs (115 atoms): 314 to 656 s each on 16 vCPUs (AMD EPYC, Intel Xeon).", "melt and quench of the insulator on the channel with PET-MAD, 10 runs (265 atoms): 1,167 to 1,641 s each on 16 vCPUs (AMD EPYC).", "r²SCAN relaxation of the stack in our DFT code, 10 runs (265 atoms): 251 to 533 s each on 16 vCPUs (AMD EPYC, Intel Xeon)."]}